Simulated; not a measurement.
{"formula": "Ba2CaPdO6", "space_group": "Fm-3m", "property": "magnetic ordering temperature, exchange couplings and magnons", "method": {"name": "r²SCAN linear response, with a classical Monte Carlo", "program": "The DFT code and UppASD 6.0.2"}, "notes": ["These values belong to the calculated collinear order, which may well not be the real one, and another order would have others.", "The spins are turned slightly, with all the electrons free to relax, and the energy is mapped on E = −Σ J e·e over pairs of unit vectors, so a positive J favours parallel spins.", "The Curie–Weiss temperature is much rougher than an ordering temperature, and can have the wrong sign where couplings compete.", "A coupling's neighbours are the number of such pairs that an atom of its first site has, on average.", "The remaining notes are on the crystal's structure and ground state.", "Without a U, r²SCAN can turn an insulating oxide or halide with moments into a metal.", "r²SCAN can give a metal moments that are too large, or that the real one lacks, and can choose the wrong order."], "caution": "Some of these results are doubtful; see the notes after them.", "structure": {"cell": {"a": 8.362}, "sites": [["Ba", "8c", 0.25, 0.25, 0.25], ["Ca", "4a", 0, 0, 0], ["Pd", "4b", 0.5, 0.5, 0.5], ["O", "24e", 0.2674, 0, 0]], "relaxed_in": "r²SCAN", "starting_structure": "a calculated one from the Alexandria database"}, "values": {"curie_temperature_K": 341, "mean_field_temperature_K": 408, "curie_weiss_temperature_K": 408, "model_keeps_the_order": true, "magnon_bandwidth_meV": 135, "spin_wave_stiffness_meV_Å2": 760, "exchange_stiffness_pJ_per_m": 4.2, "mean_spins_with_what_they_induce_μB": {"Pd": 2.0}, "chief_couplings": [{"pair": "Pd–Pd", "distance_Å": 5.91, "neighbours": 12, "J_meV": 7.85}, {"pair": "Pd–Pd", "distance_Å": 8.36, "neighbours": 6, "J_meV": 0.5}, {"pair": "Pd–Pd", "distance_Å": 10.24, "neighbours": 24, "J_meV": 0.22}]}, "ground_state": {"method": "r²SCAN", "program": "dft", "energy_above_hull_meV_per_atom": 91, "magnetic_order": "ferromagnetic"}, "notes_on_the_results": {"notes": ["An oxide or a halide without a gap is often a false metal, whose couplings can be far from the real crystal's.", "In this calculation it is a metal. The moment on O (0.23 μB) counts as induced, and not as a spin. Induced moments are by Hirshfeld's partitioning.", "All of one atom's couplings add up to: Pd +105 meV. The model fades them out between 12 and 24 Å, and each sum is of the faded ones, though the chief couplings are given whole.", "In the model this order is stable against every small turn, so no spiral, canting or other order lies lower.", "The magnons are from linear spin-wave theory without anisotropy. The higher magnons would be broadened by the electrons' spin flips.", "The response is on a k-mesh of 729 points, with a smearing of 0.1 eV.", "A metal's distant couplings converge slowly. In our test on 142 metals of up to 16 atoms, by the force theorem, a k-mesh 1.5 times as fine, with the couplings faded out by 36 Å, changed the mean-field temperature by a median 1%. It changed those stiffnesses and magnon speeds that we would give as values by a median 3%, and one in ten by over 14%, and it reversed the order's stability against small turns in 9 of the metals."]}, "run_times": {"this_property": ["r²SCAN single point (10 atoms, 5×5×5 k-mesh, spin-polarised, light settings): 8 s on 4 vCPUs (Intel Xeon).", "r²SCAN single point with exchange couplings (10 atoms, 9×9×9 k-mesh, spin-polarised): 5.8 min on 4 vCPUs (Intel Xeon).", "UppASD, classical Heisenberg Monte Carlo temperature scan with the model's ground state and spin waves (1 spin and 190 couplings per cell, supercells of some thousands of spins): 4.3 min on 2 vCPUs (AMD EPYC).", "Together these used 32 vCPU-minutes."]}}